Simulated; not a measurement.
{"material": "amorphous SiO₂/largely crystalline HfO₂ with an oxide layer of 50% Ga and 50% Nb", "family": "dipole layers between amorphous silica and largely crystalline hafnia", "design": {"dopant": "Ga", "codopant": "Nb", "share": 50}, "added_cations_1e14_per_cm2": {"Ga": 3.63, "Nb": 3.63}, "method": "Learned potentials made this structure. NEP89 quenched the two films, and PET-MAD relaxed them, and then, with every mass set to 25 u, melted the middle of the stack at 5000 K, held it at 3200 K for 4.5 ps, cooled it to 1400 K in 9 ps and then to 100 K, and relaxed it. r²SCAN at 500 eV (PAW, Γ point, dipole correction) then relaxed it for up to 12 steps, towards 0.12 eV/Å. Atoms tagged 0 stayed where the potentials put them, and those tagged 2 moved as one body. The undoped stacks' and crystalline oxides' values were calculated beforehand in the DFT code, with the same PAW files. A threshold shift is the vacuum step of a blank, which is the same stack with a layer of HfO₂, less this stack's.", "check_against_measurements": "This method missed its check: for six elements, differences between mean shifts were 0.32 V off, where 0.25 was allowed and predicting no change gives 0.44. That supports a large change's direction, and not its size. The other quantities are unchecked. No measured shift was compared for Ga. No measured shift was compared for Nb.", "limits": "There is no silicon channel, gate metal or fixed charge, and the layer was put at the interface by hand. The potentials have no explicit long-range electrostatics. PET-MAD's energies favour large dipoles more than r²SCAN's do, so it probably exaggerates differences between layers. The slab's free faces can set its gap. The melt's height is fixed by an assumed volume for each oxide, which the added thickness mostly repeats.", "note": "This is one small glass. Its step scatters from glass to glass by 0.6 to 1.2 V, depending on the layer, so only the mean of many is a prediction. A state's shares are as the DFT code divides it among the atoms, and another division would give other shares.", "zero_of_the_shifts": "The blank only adds HfO₂ to HfO₂, which should shift nothing, yet its vacuum step lies 0.26 ± 0.05 V from that of the stack with no layer, for an unknown cause. So the zero of these shifts is unsure by about that much, and those from the blank were mostly more negative than the measured ones. This layer's mean shift is negative from the blank and positive from the stack with no layer, so the calculation doesn't show which way it moves a threshold.", "threshold_shift_of_all_cells_V": {"mean": -0.053, "standard_error": 0.07, "cells": 127, "mean_from_the_stack_with_no_layer": 0.209}, "r2SCAN": {"vacuum_step_hafnia_less_silica_eV": -1.054, "slab_gap_eV": 3.473, "highest_filled_state_shares": {"Si": 0.0, "O": 0.95, "Hf": 0.04, "Nb": 0.0, "Ga": 0.0}, "lowest_empty_state_shares": {"Si": 0.01, "O": 0.34, "Hf": 0.03, "Nb": 0.61, "Ga": 0.01}, "threshold_shift_V": -0.455, "largest_force_left_eV_per_angstrom": 0.092, "dopants": {"Ga": {"effective_coordination_number": 3.97, "oxygen_bond_angstrom": 1.836, "share_of_its_oxygens_on_Si": 0.31, "share_of_its_oxygens_on_Hf": 0.62}, "Nb": {"effective_coordination_number": 4.67, "oxygen_bond_angstrom": 1.903, "share_of_its_oxygens_on_Si": 0.39, "share_of_its_oxygens_on_Hf": 0.33}}, "Si_O_Si_bridges": 41, "oxygens_on_one_Si": 14, "O_O_bonds": 0}, "structure_from_the_learned_potentials": {"cell_angstrom": [10.5, 10.5, 29.0], "elements": "Si O O O O O O Si O Si O O Si O Si Si O O O O O O O Si O Si Si Si O Si O O Si O Si O O O Si Si O O O O O O Si Si O O O O O O Si Si O O O O O Si Si O O O O Si O Si O Si O Hf Hf O Hf Hf Hf O O Hf Hf O O Hf Hf O Hf O O O O O O O Hf O Hf Hf O O O Hf O O O O O O Hf O O Hf O O O Hf O O O Hf O O O Hf O Hf O O O O O O O Hf Hf O Hf Hf O O O O O O O Nb O O Ga O O O Ga O O O Nb Nb O Ga O O O O Ga Nb", "tags": "000101010101000101100110101010011100000101101001111000110010110010111110122221212221221211212122211112212211221111111222222112211121212112212111111111111111111111111111", "positions_angstrom": [[4.192, 7.309, 6.16], [10.113, 2.678, 6.836], [5.676, 0.878, 5.038], [3.703, 4.633, 12.049], [7.445, 2.252, 6.544], [5.344, 9.512, 12.353], [2.158, 2.069, 6.315], [6.161, 9.513, 10.951], [2.629, 6.923, 5.933], [10.335, 5.652, 12.126], [1.363, 6.406, 8.261], [1.834, 7.695, 10.62], [7.486, 5.762, 8.495], [6.693, 7.176, 8.382], [5.198, 10.013, 5.858], [8.003, 1.335, 10.199], [8.448, 8.192, 6.294], [7.817, 5.114, 9.884], [0.582, 9.658, 12.1], [10.499, 6.681, 5.893], [5.989, 3.708, 5.171], [3.388, 2.644, 10.48], [9.976, 8.001, 9.798], [3.377, 1.341, 7.111], [0.903, 1.692, 10.455], [1.363, 6.176, 6.633], [7.739, 4.325, 11.271], [5.959, 2.256, 5.921], [4.965, 1.557, 15.233], [1.162, 3.162, 6.997], [6.44, 9.789, 6.879], [6.258, 4.642, 11.804], [0.746, 6.904, 9.699], [8.012, 2.73, 11.032], [8.837, 1.728, 7.141], [5.156, 6.067, 5.801], [8.263, 9.516, 8.697], [6.666, 4.734, 7.541], [5.213, 7.354, 8.999], [9.514, 9.064, 17.062], [4.788, 8.552, 5.254], [4.908, 2.303, 12.645], [4.876, 6.15, 10.071], [4.737, 2.256, 7.021], [6.602, 0.528, 10.423], [1.644, 3.34, 8.552], [6.424, 5.077, 5.947], [5.684, 2.382, 14.062], [8.302, 3.918, 15.378], [0.629, 4.685, 13.164], [0.208, 7.152, 12.623], [8.926, 6.031, 7.811], [8.643, 1.626, 8.749], [3.774, 10.405, 6.527], [3.606, 2.995, 12.019], [8.848, 9.108, 10.128], [4.245, 7.67, 7.758], [7.83, 5.786, 5.446], [5.255, 8.744, 9.855], [1.404, 4.589, 6.31], [3.228, 9.971, 15.436], [1.331, 8.263, 12.1], [8.938, 6.659, 6.301], [8.978, 0.225, 6.529], [10.13, 1.903, 13.266], [2.813, 1.052, 8.608], [0.269, 5.586, 10.551], [2.135, 2.165, 9.576], [8.83, 5.032, 12.24], [4.951, 5.586, 11.624], [7.596, 8.653, 11.061], [8.029, 9.513, 7.087], [4.123, 1.481, 20.127], [9.626, 1.492, 23.535], [4.378, 9.325, 22.434], [0.879, 7.886, 23.958], [6.127, 1.49, 23.535], [2.202, 8.544, 16.343], [9.626, 6.741, 23.534], [7.505, 3.892, 20.293], [2.628, 8.208, 22.141], [7.876, 9.328, 22.437], [2.627, 6.738, 23.531], [5.717, 1.843, 17.877], [0.874, 5.445, 23.9], [0.877, 4.074, 22.432], [9.523, 7.677, 20.084], [7.872, 5.448, 23.907], [2.584, 5.664, 19.776], [4.098, 9.369, 20.335], [7.878, 2.64, 23.961], [9.4, 10.33, 18.064], [6.127, 2.96, 22.146], [9.591, 2.364, 18.772], [7.878, 7.889, 23.962], [4.376, 7.886, 23.96], [7.876, 4.078, 22.435], [2.608, 4.013, 15.124], [7.222, 0.431, 17.727], [5.8, 2.339, 19.881], [7.121, 4.57, 17.94], [2.627, 2.958, 22.14], [4.375, 2.637, 23.96], [2.601, 0.3, 19.789], [7.872, 0.198, 23.91], [9.615, 0.239, 21.95], [5.768, 3.941, 14.55], [8.0, 6.503, 20.032], [0.879, 2.636, 23.959], [2.622, 0.234, 21.949], [4.47, 8.321, 18.733], [10.106, 4.612, 17.992], [0.984, 1.481, 19.987], [4.035, 0.751, 16.8], [2.322, 4.661, 18.019], [2.554, 1.729, 17.853], [8.357, 9.275, 20.289], [0.878, 9.324, 22.433], [9.626, 8.212, 22.146], [6.122, 0.237, 21.95], [0.874, 0.195, 23.902], [4.377, 4.075, 22.433], [2.624, 5.484, 21.948], [7.507, 1.124, 19.582], [1.179, 6.581, 16.235], [6.127, 6.738, 23.534], [6.121, 5.487, 21.948], [6.228, 5.676, 19.678], [4.419, 6.664, 19.975], [0.637, 9.458, 20.291], [4.377, 0.195, 23.905], [5.504, 9.802, 17.511], [6.128, 8.211, 22.146], [0.205, 2.669, 15.588], [9.615, 5.488, 21.949], [3.049, 5.595, 16.293], [9.617, 0.564, 19.918], [9.627, 2.962, 22.146], [2.627, 1.489, 23.532], [1.065, 3.024, 18.598], [4.377, 5.444, 23.904], [3.448, 7.259, 15.17], [4.758, 4.134, 20.141], [3.081, 7.19, 17.804], [9.565, 7.685, 17.955], [4.906, 5.146, 16.809], [2.903, 9.679, 18.012], [8.814, 2.271, 14.822], [7.238, 1.942, 13.763], [6.145, 7.315, 18.145], [0.291, 6.246, 17.755], [1.288, 4.107, 20.27], [9.116, 0.194, 10.79], [5.017, 6.806, 12.7], [8.626, 3.915, 18.817], [5.696, 8.64, 14.979], [0.302, 9.191, 16.141], [7.98, 9.163, 16.508], [1.253, 3.251, 14.153], [6.582, 4.813, 16.046], [8.185, 1.309, 16.222], [6.57, 7.989, 16.453], [0.899, 6.725, 19.526], [2.651, 8.416, 12.992], [7.152, 6.453, 15.584], [2.349, 2.371, 12.873], [0.159, 0.858, 11.843], [4.461, 8.336, 13.665]]}, "structure_after_r2SCAN": {"cell_angstrom": [10.5, 10.5, 29.0], "elements": "Si O O O O O O Si O Si O O Si O Si Si O O O O O O O Si O Si Si Si O Si O O Si O Si O O O Si Si O O O O O O Si Si O O O O O O Si Si O O O O O Si Si O O O O Si O Si O Si O Hf Hf O Hf Hf Hf O O Hf Hf O O Hf Hf O Hf O O O O O O O Hf O Hf Hf O O O Hf O O O O O O Hf O O Hf O O O Hf O O O Hf O O O Hf O Hf O O O O O O O Hf Hf O Hf Hf O O O O O O O Nb O O Ga O O O Ga O O O Nb Nb O Ga O O O O Ga Nb", "tags": "000101010101000101100110101010011100000101101001111000110010110010111110122221212221221211212122211112212211221111111222222112211121212112212111111111111111111111111111", "positions_angstrom": [[4.192, 7.309, 6.16], [10.113, 2.678, 6.836], [5.676, 0.878, 5.038], [3.868, 4.542, 12.057], [7.445, 2.252, 6.544], [5.457, 9.564, 12.357], [2.158, 2.069, 6.315], [6.237, 9.488, 10.946], [2.629, 6.923, 5.933], [10.481, 5.509, 12.134], [1.363, 6.406, 8.261], [1.931, 7.588, 10.664], [7.486, 5.762, 8.495], [6.693, 7.176, 8.382], [5.198, 10.013, 5.858], [8.09, 1.312, 10.22], [8.448, 8.192, 6.294], [7.9, 5.101, 9.859], [0.715, 9.478, 12.132], [10.499, 6.681, 5.893], [5.989, 3.708, 5.171], [3.532, 2.67, 10.386], [10.051, 7.984, 9.795], [3.377, 1.341, 7.111], [1.018, 1.696, 10.467], [1.363, 6.176, 6.633], [7.843, 4.318, 11.252], [5.959, 2.256, 5.921], [5.258, 1.34, 15.034], [1.162, 3.162, 6.997], [6.44, 9.789, 6.879], [6.367, 4.653, 11.764], [0.806, 6.87, 9.728], [8.104, 2.714, 11.036], [8.837, 1.728, 7.141], [5.156, 6.067, 5.801], [8.263, 9.516, 8.697], [6.666, 4.734, 7.541], [5.213, 7.354, 8.999], [10.08, 8.695, 16.878], [4.788, 8.552, 5.254], [5.21, 2.222, 12.48], [4.897, 6.091, 10.001], [4.737, 2.256, 7.021], [6.698, 0.499, 10.438], [1.644, 3.34, 8.552], [6.424, 5.077, 5.947], [6.015, 2.17, 13.889], [8.758, 3.618, 15.181], [0.812, 4.448, 13.047], [0.382, 6.972, 12.7], [8.926, 6.031, 7.811], [8.643, 1.626, 8.749], [3.774, 10.405, 6.527], [3.857, 2.907, 11.936], [8.896, 9.064, 10.097], [4.245, 7.67, 7.758], [7.83, 5.786, 5.446], [5.286, 8.731, 9.877], [1.404, 4.589, 6.31], [3.869, 9.54, 15.226], [1.504, 8.092, 12.194], [8.938, 6.659, 6.301], [8.978, 0.225, 6.529], [10.401, 1.699, 13.139], [2.813, 1.052, 8.608], [0.342, 5.528, 10.538], [2.216, 2.201, 9.568], [8.948, 4.972, 12.238], [5.043, 5.573, 11.574], [7.657, 8.614, 11.043], [8.029, 9.513, 7.087], [4.708, 1.101, 19.953], [10.246, 1.109, 23.346], [4.998, 8.942, 22.245], [1.5, 7.504, 23.77], [6.747, 1.107, 23.347], [2.732, 8.163, 16.2], [10.246, 6.358, 23.345], [8.107, 3.517, 20.1], [3.248, 7.826, 21.953], [8.496, 8.945, 22.249], [3.248, 6.355, 23.342], [6.261, 1.394, 17.713], [1.494, 5.063, 23.712], [1.497, 3.692, 22.244], [10.116, 7.279, 19.916], [8.492, 5.065, 23.719], [3.187, 5.296, 19.593], [4.715, 8.983, 20.139], [8.498, 2.258, 23.772], [9.976, 9.956, 17.89], [6.748, 2.578, 21.957], [10.195, 1.987, 18.608], [8.498, 7.507, 23.773], [4.996, 7.504, 23.771], [8.496, 3.695, 22.247], [2.975, 3.777, 14.925], [7.808, 0.001, 17.597], [6.394, 1.944, 19.727], [7.689, 4.177, 17.751], [3.247, 2.575, 21.952], [4.995, 2.254, 23.771], [3.189, -0.096, 19.625], [8.492, -0.184, 23.721], [10.235, -0.144, 21.762], [6.203, 3.696, 14.426], [8.585, 6.133, 19.845], [1.5, 2.254, 23.77], [3.243, -0.149, 21.76], [5.052, 7.924, 18.544], [10.684, 4.234, 17.812], [1.596, 1.108, 19.8], [4.628, 0.429, 16.666], [2.89, 4.292, 17.84], [3.142, 1.379, 17.649], [8.97, 8.901, 20.101], [1.498, 8.942, 22.244], [10.246, 7.83, 21.957], [6.742, -0.145, 21.761], [1.494, -0.187, 23.714], [4.997, 3.693, 22.244], [3.244, 5.101, 21.76], [8.113, 0.762, 19.424], [1.731, 6.245, 16.093], [6.747, 6.356, 23.346], [6.741, 5.104, 21.759], [6.825, 5.295, 19.487], [5.024, 6.281, 19.794], [1.271, 9.085, 20.104], [4.998, -0.187, 23.717], [6.091, 9.383, 17.284], [6.748, 7.829, 21.958], [0.612, 2.318, 15.444], [10.235, 5.105, 21.76], [3.599, 5.235, 16.129], [10.227, 0.199, 19.74], [10.247, 2.58, 21.957], [3.247, 1.106, 23.344], [1.653, 2.659, 18.425], [4.997, 5.062, 23.716], [3.999, 6.929, 15.093], [5.371, 3.744, 19.964], [3.595, 6.82, 17.695], [10.158, 7.33, 17.784], [5.439, 4.821, 16.721], [3.51, 9.331, 17.806], [9.162, 1.938, 14.654], [7.544, 1.624, 13.65], [6.732, 6.944, 17.94], [0.857, 5.87, 17.605], [1.904, 3.73, 20.092], [9.23, 0.138, 10.744], [5.115, 6.849, 12.532], [9.198, 3.509, 18.605], [6.233, 8.32, 14.733], [0.861, 8.853, 15.953], [8.556, 8.799, 16.322], [1.552, 3.043, 14.029], [7.098, 4.537, 15.894], [8.626, 0.979, 16.104], [7.084, 7.693, 16.23], [1.468, 6.328, 19.374], [2.785, 8.231, 13.136], [7.695, 6.152, 15.399], [2.655, 2.154, 12.772], [0.361, 0.648, 11.724], [4.725, 8.341, 13.695]]}, "run_times": ["melt and quench of 2 cells with the learned potential PET-MAD, 64 runs (168 atoms): 3,096 to 5,842 s each on 4 vCPUs (AMD EPYC, Intel Xeon).", "r²SCAN relaxation, 127 runs (168 atoms): 116 to 860 s each on 16 vCPUs (AMD EPYC, Intel Xeon).", "HSE06 single point, 4 runs (168 atoms): 423 to 811 s each on 16 vCPUs (AMD EPYC, Intel Xeon)."]}